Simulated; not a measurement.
{"formula": "MgMnAs2O7", "space_group": "P2_1/c", "property": "altermagnetism and spin splitting", "method": {"name": "r²SCAN+U (U = 1.7 eV on Mn)", "program": "dft", "known_error": "Its classing of a given order agreed with a second analysis for all 137 antiferromagnets in our tests, and r²SCAN overstated the largest splitting by 40% in the one metal that we set against photoemission (Yang et al., arXiv:2405.12575)."}, "notes": ["These values belong to the calculated collinear order, which may well not be the real one, and another order would have others.", "The remaining notes are on the crystal's structure and ground state.", "In our tests on oxides of divalent Mn or Ni, the gap in r²SCAN with a U was mostly too narrow, by up to 1.8 eV.", "r²SCAN+U can choose the wrong magnetic order, or give one to a crystal that really has none."], "caution": "The crystal's structure or ground state is in some doubt; see the notes after the results.", "values": {"is_altermagnet": true, "largest_spin_moment_within_a_sphere_μB": 4.21, "wave_type": "d", "mean_splitting_in_the_top_1_eV_of_filled_states_eV": 0.003, "mean_splitting_in_the_bottom_1_eV_of_empty_states_eV": 0.003, "largest_splitting_in_those_filled_states_eV": 0.025, "is_clearly_below_other_sorts_of_order": false, "best_other_order_less_best_altermagnet_meV_per_magnetic_atom": null}, "structure": {"cell": {"a": 7.269, "b": 8.67, "c": 9.561, "beta": 116.76}, "sites": [["Mg", "4e", 0.2413, 0.0632, 0.122], ["Mn", "4e", 0.2588, 0.0556, 0.6254], ["As", "4e", 0.0226, 0.7387, 0.7151], ["As", "4e", 0.4793, 0.7449, 0.0393], ["O", "4e", 0.0048, 0.5814, 0.6087], ["O", "4e", 0.1462, 0.2472, 0.71], ["O", "4e", 0.0355, 0.5985, 0.126], ["O", "4e", 0.2486, 0.6963, 0.8808], ["O", "4e", 0.3561, 0.2539, 0.5393], ["O", "4e", 0.4571, 0.5921, 0.6226], ["O", "4e", 0.4933, 0.0876, 0.3507]], "relaxed_in": "r²SCAN+U (U = 1.7 eV on Mn)", "starting_structure": "a calculated one from the Materials Project"}, "ground_state": {"method": "r²SCAN+U", "program": "dft", "energy_above_hull_meV_per_atom": 0, "magnetic_order": "antiferromagnetic"}, "notes_on_the_results": {"notes": ["In the calculated order, spins are parallel out to 5.15 Å, and opposed in all of the Mn–Mn pairs at 5.41 Å and in all at 5.85 Å. The real crystal's pattern can be another.", "It is an altermagnet, of d-wave type. No translation or inversion takes one spin's atoms to the other's, but a twofold screw rotation does. So the two spins' bands are split, with a sign that changes across two surfaces through Γ. Of the orders that were searched, the best that isn't an altermagnet came out no higher than it. That compares the best order of each sort on the structure and k-points of the search's rougher runs, and so leaves out what each gains by relaxing. An order that alternates from cell to cell is no altermagnet. For each of the 7 distinct ways to double the cell, the one that is most like this order was also run, with no atom moved from this order's own relaxed structure. The lowest of those, which alternates across the (1 1 −1) planes, lies 0.7 meV per Mn higher.", "The splittings leave out spin–orbit coupling, and are between each band and the same band of the other spin at its k-point. A mean splitting is over a mesh of 251 k-points that is skewed to keep off the planes where symmetry allows no splitting. The largest splitting found in the top 1 eV of the filled states is 0.025 eV, between −1.01 and −0.99 eV from the valence top, at a point near k = (0.17, 0.25, −0.33). Bands are paired in order of energy, which understates a splitting where they cross. Here k is in the reciprocal axes of the conventional cell.", "The remaining notes are on the crystal's structure and ground state.", "The crystal's relaxation moved far from the starting structure."]}, "run_times": {"this_property": ["r²SCAN+U single point with band energies (44 atoms, 72 k-points, bands at 125 k-points, spin-polarised): 2.1 min on 16 vCPUs (AMD EPYC).", "r²SCAN+U single point, 8 runs (spin-polarised): from 42 s to 77 s (both of those: 88 atoms, 24 k-points) on 16 vCPUs (AMD EPYC), summing to 7.5 min.", "Together these used 2.6 vCPU-hours."]}}